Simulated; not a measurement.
{"material": "amorphous Sb₁₇Si₁₁Te₅₀.₄S₂₁.₆", "family": "chalcogenide glasses", "design": {"Ge": 0, "As": 0, "Sb": 17, "Si": 11, "Ga": 0, "chalcogens": {"Te": 70, "S": 30}}, "nominal_atomic_percent": {"Sb": 17, "Si": 11, "Te": 50.4, "S": 21.6}, "method": "A learned potential (a NEP fitted to r²SCAN-D3) cooled 16 melts of about 400 atoms from 1400 K at 0.5 K/ps in LAMMPS. The melts were cooled under 0.1 GPa, which was then released. The densities and neighbours are the potential's, at 300 K, over the 16 that stayed amorphous. The mean coordination counts an atom's neighbours, which lie within 1.18 times the sum of the covalent radii. The neighbours are counted in the same way. The rest are means over small cells, which the potential quenched faster. r²SCAN-D3 in the DFT code relaxed the atoms without spin, in a cell whose volume the potential had set, and HSE06 was run on the result. A gap lies between a cell's highest filled and lowest empty levels at Γ. The gap without tail states leaves about four orbitals per hundred atoms out of each band. The formation energy is from the elements' crystals, with no correction. The quench is many orders of magnitude faster than any real melt's, and the glass has no hydrogen or pores, so a deposited film may be denser or lighter. This composition may crystallise or unmix when it is really melted. In tests r²SCAN-D3 lowered the potential's resting cells by 20 to 75 meV/atom, so the potential's structures are approximate. No glass with Sb and without Ge was compared with measurements. In such selenides this potential has given Sb four Se at 2.72 Å, where measured Ge–Ga–Sb–Se glasses have three at 2.58 Å, so this network may be its artefact.", "check_against_measurements": {"summary": "This method's density was compared with 44 bulk chalcogenide glasses. It was 5% low on average and 12% low at worst, and a change between any two was off by 4.4% (root mean square). Between like glasses of one series it did no better than keeping the volume of an atom constant. The error follows the composition, for a reason that is unchecked. Ge–As–Se glasses with at most 25% Ge and at least 60% Se were 6 to 10% too light and GeS₂ 12%, while selenides with 33 to 40% Ge were within 2%, glasses with Ga within about 3%, and tellurides 0 to 5% too light. The number density is the same quantity over the known mean mass, so it has the same errors. No deposited film was compared, and nor was any gap, formation energy or coordination number.", "properties": {"density": {"bar": "met", "least_change_taken_as_resolved": "13%"}, "number density": {"bar": "met", "least_change_taken_as_resolved": "13%"}}}, "density_g_per_cm3": {"mean": 4.712, "standard_error": 0.011}, "atoms_per_nm3": {"mean": 29.864, "standard_error": 0.068}, "mean_coordination": {"mean": 2.763, "standard_error": 0.014}, "formation_energy_ev_per_atom": {"mean": -0.141, "standard_error": 0.004}, "r2scan_gap_ev": {"mean": 0.629, "standard_error": 0.084}, "r2scan_gap_without_tail_states_ev": {"mean": 1.201, "standard_error": 0.038}, "hse06_gap_ev": {"mean": 0.892, "standard_error": 0.123}, "hse06_gap_without_tail_states_ev": {"mean": 1.556, "standard_error": 0.046}, "each_glass_density_g_per_cm3": [4.758, 4.715, 4.67, 4.746, 4.687, 4.685, 4.67, 4.65, 4.778, 4.694, 4.761, 4.698, 4.74, 4.647, 4.745, 4.753], "neighbours": {"Sb": {"Sb": {"number": 0.015, "distance_angstrom": 3.039}, "S": {"number": 0.353, "distance_angstrom": 2.524}, "Te": {"number": 3.401, "distance_angstrom": 2.972}}, "Si": {"Si": {"number": 0.043, "distance_angstrom": 2.575}, "S": {"number": 3.378, "distance_angstrom": 2.14}, "Te": {"number": 0.619, "distance_angstrom": 2.535}}, "S": {"Sb": {"number": 0.278, "distance_angstrom": 2.524}, "Si": {"number": 1.721, "distance_angstrom": 2.14}, "Te": {"number": 0.002, "distance_angstrom": 2.575}}, "Te": {"Sb": {"number": 1.147, "distance_angstrom": 2.972}, "Si": {"number": 0.135, "distance_angstrom": 2.535}, "S": {"number": 0.001, "distance_angstrom": 2.575}, "Te": {"number": 1.188, "distance_angstrom": 2.923}}}, "small_cells": {"asked": 6, "relaxed": 6, "with_hse06": 6, "whose_relaxation_ended_early": 0, "with_crystalline_order": 0}, "run_times": ["a learned potential's quench at 0.5 K/ps in LAMMPS, 4 melts to a run, 4 runs (399 to 401 atoms): 4,124 to 4,198 s each on 4 vCPUs (Intel Xeon).", "a learned potential's quench of 6 small cells in LAMMPS (80 atoms): 202 s on 4 vCPUs (AMD EPYC).", "r²SCAN-D3 relaxation, 6 runs (80 to 83 atoms): 235 to 531 s each on 16 vCPUs (AMD EPYC, Intel Xeon).", "r²SCAN-D3 single point, 6 runs (80 to 83 atoms): 10 to 37 s each on 16 vCPUs (AMD EPYC, Intel Xeon).", "HSE06 single point, 6 runs (80 to 83 atoms): 29 to 74 s each on 16 vCPUs (AMD EPYC, Intel Xeon)."]}